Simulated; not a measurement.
{"formula": "RbH2PO3Se", "space_group": "Cm", "property": "band gap", "method": {"name": "HSE06, without phonons or spin–orbit coupling, but for the values that name the coupling", "program": "dft", "known_error": "In our tests on crystals other than halides to which it gave 4 to 6 eV, HSE06 missed 14 measured band gaps by 0.4 eV on average, nearly always too narrow, and 28 edges of absorption by as much, either way."}, "notes": ["The change that spin–orbit coupling makes to the gap is from HSE06 made self-consistent with it.", "Coordinates of k are in the reciprocal axes of the conventional cell."], "values": {"band_gap_eV": 5.11, "gap_type": "indirect", "valence_top_at": "zone-boundary point k = (0, 0, 0.5)", "conduction_bottom_at": "Γ", "least_direct_gap_eV": 5.17, "least_direct_gap_at": "Γ", "band_gap_with_spin_orbit_eV": 5.0, "valence_top_with_spin_orbit_at": "near k = (0.01, 0.06, −0.49)", "least_direct_gap_with_spin_orbit_eV": 5.05}, "structure": {"cell": {"a": 6.659, "b": 6.497, "c": 6.216, "beta": 107.3}, "sites": [["Rb", "2a", 0, 0, 0], ["H", "4b", 0.1661, 0.1997, 0.5883], ["P", "2a", 0.4943, 0, 0.5156], ["O", "2a", 0.2645, 0, 0.5116], ["O", "4b", 0.1048, 0.3097, 0.665], ["Se", "2a", 0.55, 0, 0.1955]], "relaxed_in": "r²SCAN", "starting_structure": "a calculated one from the Alexandria database"}, "ground_state": {"method": "r²SCAN", "program": "dft", "energy_above_hull_meV_per_atom": 0, "band_gap_eV": 4.47, "magnetic_order": "none"}, "run_times": {"this_property": ["HSE06 single point with band energies (8 atoms, 45 k-points, bands at 5 k-points): 5 s on 16 vCPUs (AMD EPYC).", "r²SCAN+SOC single point with band energies (8 atoms, 45 k-points, with a search for the band edges over many further k-points): 12 s on 16 vCPUs (Intel Xeon).", "HSE06+SOC single point with band energies (8 atoms, 45 k-points, bands at 2 k-points): 99 s on 16 vCPUs (Intel Xeon).", "Together these used 31 vCPU-minutes."]}}